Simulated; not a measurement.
{"formula": "CaIrZn", "space_group": "C2/m", "property": "electric field gradients and quadrupole couplings", "method": {"name": "r²SCAN", "program": "dft", "known_error": "These runs use's own PAW data, which differ from the ground state's."}, "notes": ["The gradients are for atoms at rest. Vzz is the tensor's principal value of largest size. A coupling is the size of eQVzz/h, for the isotope's tabulated quadrupole moment Q (Stone, IAEA, INDC(NDS)-0833, 2021).", "Spin–orbit coupling is left out, which can move the gradients at and beside Ir. In our tests it moved some heavy elements' by next to nothing, and Bi's in Bi₂Se₃ by over half."], "caution": "Some of these results are doubtful; see the notes after them.", "structure": {"cell": {"a": 10.49, "b": 4.207, "c": 7.127, "beta": 128.32}, "sites": [["Ca", "4i", 0.0723, 0, 0.3168], ["Ir", "4i", 0.3602, 0, 0.3126], ["Zn", "4i", 0.2912, 0, 0.8995]], "relaxed_in": "r²SCAN", "starting_structure": "a calculated one, made by putting other elements into a structure from the Materials Project or the Crystallography Open Database and relaxing it with the learned potential PET-OMat"}, "values": {"sites": {"Ca": {"Vzz_1e21_V_per_m2": -2.6, "asymmetry": 0.69, "isotope": "43Ca", "quadrupole_coupling_size_MHz": 2.56, "highest_NQR_line_MHz": 0.521}, "Ir": {"Vzz_1e21_V_per_m2": -3.36, "asymmetry": 0.84, "Vzz_axis": "at 34° to its shortest bond (to Ir)", "isotope": "191Ir", "quadrupole_coupling_size_MHz": 66.3, "highest_NQR_line_MHz": 36.9}, "Zn": {"Vzz_1e21_V_per_m2": 6.93, "asymmetry": 0.33, "isotope": "67Zn", "quadrupole_coupling_size_MHz": 20.4, "highest_NQR_line_MHz": 6.01}}}, "ground_state": {"method": "r²SCAN", "program": "dft", "energy_above_hull_meV_per_atom": 58, "magnetic_order": "none"}, "notes_on_the_results": {"notes": ["By Löwdin's projections in the DFT code, Ir's d orbitals hold 8.39 electrons, and dxy + dx²−y² − (dxz + dyz)/2 − dz² is +0.11, with z along the axis of Vzz. These counts move charge from anions to cations, so they compare only between sites with like neighbours, and to about 0.03 electron. A positive imbalance makes Vzz more positive, but uneven p orbitals, which aren't counted, often outweigh it.", "The gradient at Ir is less sure than the known error says.", "At Ca and Zn, a coarser mesh of k-points may change the gradient by up to a quarter, or by 0.04 × 10²¹ V/m² where it is small.", "Where the asymmetry is near 1, Vzz's sign and axis say little.", "The remaining notes are on the crystal's structure and ground state.", "Another structure of this formula, one from Alexandria in space group Imma, lies 34 meV per atom below the crystal."]}, "run_times": {"this_property": ["r²SCAN single point with electric field gradients (6 atoms, 3,200 k-points): 65 s on 4 vCPUs (Intel Xeon).", "r²SCAN single point with electric field gradients on a coarser k-mesh as a check (6 atoms, 1,512 k-points): 54 s on 4 vCPUs (Intel Xeon).", "r²SCAN single point (6 atoms, 720 k-points): 26 s on 4 vCPUs (AMD EPYC).", "Together these used 9.7 vCPU-minutes."]}}